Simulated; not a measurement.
{"series": "Loss of a proton from Ce(III) with 1 × ethylenediaminetetraacetate, at a net charge of q", "what_changes": "the net charge q, by protons", "about": "These values are gathered from the members' own records, and the series may have further members that aren't given here. A pair of members is compared in the methods that have both. The methods disagree on it if two put it in opposite orders, each by more than any stated margin, and it's otherwise too close to tell if one is within that margin. Signs are counted likewise. A percentage is null where the mean size is within the margin. Agreement between methods doesn't show that they're right.", "quantities": [{"quantity": "pKa, with 12 outer waters", "methods_and_checks": ["Single points in def2-TZVPD and SMD water, with any CCSD(T) in a local approximation (DLPNO) and near its basis limit, on B3LYP-D4's structures and vibrations of the lowest forms that a learned potential proposed, at 25 °C. Any CCSD(T) has ωB97M-V's outer waters. All methods share their arrangements, which scatter by about 6 kJ/mol a solute, so small differences between members may be chance. Against 183 pKa values of complexes and oxoacids that were measured, or follow from measured constants, ωB97M-V's values with 12 outer waters were 1.6 powers of ten off on average (26% of their mean size), with a mean error of −0.3. The other methods' average misses were: PBE0-D3(BJ) 2.2, r²SCAN-D4 2.6, CCSD(T) 2.1 (on 81). Between like-charged cases that differ only in the ion or the ligand, the 1548 changes were off by 55% of their measured mean size, and 90% of the 1221 of a power of ten or more had the right sign. Within one oxidation state, the 563 changes were off by 80% of their measured mean size, and 85% of the 362 of a power of ten or more had the right sign. The check of ωB97M-V, whose marks were 2 powers of ten, 50% and 85%, was missed. "], "members": [{"member": "q = 0", "note": "[Ce(C₁₀H₁₃N₂O₈)(H₂O)₂] ⇌ [Ce(C₁₀H₁₂N₂O₈)(H₂O)₂]⁻ + H⁺.", "ωB97M-V": 2.6, "PBE0-D3(BJ)": 3.9, "r²SCAN-D4": 3.3}, {"member": "q = −1", "note": "[Ce(C₁₀H₁₂N₂O₈)(H₂O)₂]⁻ ⇌ [Ce(C₁₀H₁₂N₂O₈)(OH)]²⁻ + H₂O + H⁺.", "ωB97M-V": 13.3, "PBE0-D3(BJ)": 9.4, "r²SCAN-D4": 9.6}], "agreement": {"margin": 0.5, "all methods": {"on_each_member's_sign": {"agree": 2, "disagree": 0}, "on_each_pair's_order": {"agree": 1, "disagree": 0}}, "PBE0-D3(BJ) against ωB97M-V": {"on_each_member's_sign": {"agree": 2, "disagree": 0}, "on_each_pair's_order": {"agree": 1, "disagree": 0}, "mean_difference": -1.3, "mean_absolute_difference_as_percent_of_the_mean_size": 32.7, "mean_absolute_difference_in_changes_between_members_as_percent_of_their_mean_size": 48.6}, "r²SCAN-D4 against ωB97M-V": {"on_each_member's_sign": {"agree": 2, "disagree": 0}, "on_each_pair's_order": {"agree": 1, "disagree": 0}, "mean_difference": -1.5, "mean_absolute_difference_as_percent_of_the_mean_size": 27.7, "mean_absolute_difference_in_changes_between_members_as_percent_of_their_mean_size": 41.1}}}, {"quantity": "pKa, with no outer waters", "methods_and_checks": ["Single points in def2-TZVPD and SMD water, with any CCSD(T) in a local approximation (DLPNO) and near its basis limit, on B3LYP-D4's structures and vibrations of the lowest forms that a learned potential proposed, at 25 °C. Each species' form was chosen by ωB97M-V, allowing for outer waters, and so needn't be its lowest without them, or in another method. Against 184 pKa values of complexes and oxoacids that were measured, or follow from measured constants, ωB97M-V's values with no outer waters were 3.7 powers of ten off on average (61% of their mean size), with a mean error of −1.6. The other methods' average misses were: PBE0-D3(BJ) 3.7, r²SCAN-D4 3.6, LC-ωPBE-D3(BJ) 3.8, CCSD(T) 4.3 (on 98). Between like-charged cases that differ only in the ion or the ligand, the 1583 changes were off by 91% of their measured mean size, and 87% of the 1256 of a power of ten or more had the right sign. Within one oxidation state, the 564 changes were off by 118% of their measured mean size, and 85% of the 363 of a power of ten or more had the right sign. The check of ωB97M-V, whose marks were 2 powers of ten, 50% and 85%, was missed. "], "members": [{"member": "q = 0", "note": "[Ce(C₁₀H₁₃N₂O₈)(H₂O)₂] ⇌ [Ce(C₁₀H₁₂N₂O₈)(H₂O)₂]⁻ + H⁺.", "ωB97M-V": 0.3, "PBE0-D3(BJ)": 2.7, "r²SCAN-D4": 1.6, "LC-ωPBE-D3(BJ)": 2.9}, {"member": "q = −1", "note": "[Ce(C₁₀H₁₂N₂O₈)(H₂O)₂]⁻ ⇌ [Ce(C₁₀H₁₂N₂O₈)(OH)]²⁻ + H₂O + H⁺.", "ωB97M-V": 12.1, "PBE0-D3(BJ)": 13.7, "r²SCAN-D4": 12.9, "LC-ωPBE-D3(BJ)": 14.0}], "agreement": {"margin": 0.5, "all methods": {"on_each_member's_sign": {"agree": 1, "disagree": 0, "too_close_to_tell": 1}, "on_each_pair's_order": {"agree": 1, "disagree": 0}}, "PBE0-D3(BJ) against ωB97M-V": {"on_each_member's_sign": {"agree": 1, "disagree": 0, "too_close_to_tell": 1}, "on_each_pair's_order": {"agree": 1, "disagree": 0}, "mean_difference": 2.0, "mean_absolute_difference_as_percent_of_the_mean_size": 32.3, "mean_absolute_difference_in_changes_between_members_as_percent_of_their_mean_size": 6.8}, "r²SCAN-D4 against ωB97M-V": {"on_each_member's_sign": {"agree": 1, "disagree": 0, "too_close_to_tell": 1}, "on_each_pair's_order": {"agree": 1, "disagree": 0}, "mean_difference": 1.05, "mean_absolute_difference_as_percent_of_the_mean_size": 16.9, "mean_absolute_difference_in_changes_between_members_as_percent_of_their_mean_size": 4.2}, "LC-ωPBE-D3(BJ) against ωB97M-V": {"on_each_member's_sign": {"agree": 1, "disagree": 0, "too_close_to_tell": 1}, "on_each_pair's_order": {"agree": 1, "disagree": 0}, "mean_difference": 2.25, "mean_absolute_difference_as_percent_of_the_mean_size": 36.3, "mean_absolute_difference_in_changes_between_members_as_percent_of_their_mean_size": 5.9}}}]}